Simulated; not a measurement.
{"formula": "LaZrPd6", "space_group": "P4/mmm", "property": "relaxed structure and formation energy", "method": {"name": "r²SCAN", "program": "dft", "known_error": "On alloys and other crystals with few anions or none in our tests, it missed measured formation enthalpies by 0.05 eV per atom and volumes by 1.5% on average. Its competing phases and elements may have used any of our builds. Put on one zero, their energies agreed within 0.13 meV per atom in nine of ten, but about one magnetic run in fifty ended in another state."}, "notes": ["A learned potential took the relaxation's first steps, and DFT finished it. No distortion of lower symmetry was looked for, except any that an order of spins or orbitals brings, so the crystal may be unstable against one.", "The hull is built from a list of measured and predicted phases of these elements, in the same method. Most of those were relaxed by a learned potential and then loosely by DFT, which in a few left the potential's cell as it was.", "In our tests the cohesive energies of 22 transition metals missed by 0.4 eV per atom on average, and a compound carries its elements' errors in proportion.", "The states at the Fermi level are averaged over about 0.1 eV.", "A label such as Pd1 counts that element's sites, in the structure's order.", "Our list of phases has no other structure of this formula, so none was compared."], "structure": {"cell": {"a": 4.101, "c": 8.193}, "sites": [["La", "1a", 0, 0, 0], ["Zr", "1b", 0, 0, 0.5], ["Pd", "1c", 0.5, 0.5, 0], ["Pd", "1d", 0.5, 0.5, 0.5], ["Pd", "4i", 0, 0.5, 0.2666]], "relaxed_in": "r²SCAN", "before_relaxation": {"source": "a calculated one, made by putting other elements into a structure from the Materials Project or the Crystallography Open Database and relaxing it with the learned potential PET-OMat", "space_group": "P4/mmm", "cell": {"a": 4.129, "c": 8.257}, "sites": [["La", "1a", 0, 0, 0], ["Zr", "1b", 0, 0, 0.5], ["Pd", "1c", 0.5, 0.5, 0], ["Pd", "1d", 0.5, 0.5, 0.5], ["Pd", "4i", 0, 0.5, 0.2664]]}}, "values": {"formation_energy_eV_per_atom": -0.829, "energy_above_hull_meV_per_atom": 5, "cohesive_energy_eV_per_atom": 5.11, "band_gap_eV": 0.0, "states_at_fermi_level_per_eV_per_atom": 0.2, "unenhanced_sommerfeld_coefficient_mJ_per_K2_per_mol_of_atoms": 0.46, "density_g_per_cm3": 10.47, "volume_Å3_per_atom": 17.23, "magnetic_order": "none", "dimensions_of_bonding": 3, "is_polar": false, "nearest_neighbours_Å": {"Pd–Pd": 2.8, "Zr–Pd": 2.8, "La–Pd": 2.9}, "neighbours": {"La": "12 Pd (4 at 2.90 and 8 at 3.00 Å) [cuboctahedron]", "Zr": "12 Pd (8 at 2.80 and 4 at 2.90 Å) [cuboctahedron]", "Pd1": "4 La at 2.90 Å and 8 Pd at 3.00 Å [cuboctahedron]", "Pd2": "8 Pd at 2.80 Å and 4 Zr at 2.90 Å [cuboctahedron]", "Pd3": "2 Zr at 2.80 Å, 8 Pd (2 at 2.80, 4 at 2.90 and 2 at 3.00 Å) and 2 La at 3.00 Å [cuboctahedron]"}, "lowest_mixture_of_other_formulas": [{"formula": "LaPd3", "space_group": "Pm-3m", "share_of_atoms": 0.5, "formation_energy_eV_per_atom": -0.82, "structure_is_from": "the Materials Project"}, {"formula": "ZrPd3", "space_group": "P6_3/mmc", "share_of_atoms": 0.5, "formation_energy_eV_per_atom": -0.847, "structure_is_from": "the Materials Project"}], "energy_above_that_mixture_meV_per_atom": 5}, "notes_on_the_results": {"notes": ["The formation energy is relative to double hcp La, ω-Zr (lower in r²SCAN than its usual form) and fcc Pd (ferromagnetic in r²SCAN, unlike the real metal; the moments lower that metal by about 10 meV per Pd atom).", "The relaxed crystal is itself among the listed phases, one from Alexandria.", "No lower state came from starting with parallel spins."]}, "run_times": {"relaxation_and_ground_state": ["The learned potential PET-MAD, first guess at the structure, which DFT may not use (8 atoms): 12 s on 4 vCPUs (Intel Xeon).", "r²SCAN single point, 5 runs (8 atoms): from 12 s (216 k-points, light settings) to 29 s (648 k-points) on 4 vCPUs (Intel Xeon), summing to 91 s.", "r²SCAN relaxation (8 atoms, 294 k-points, 4 steps): 28 s on 4 vCPUs (Intel Xeon).", "r²SCAN single point with band energies (8 atoms, 300 k-points, bands at 160 k-points): 30 s on 4 vCPUs (Intel Xeon).", "Together these used 11 vCPU-minutes."]}}